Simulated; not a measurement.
{"series": "The ions of Mo(CO)3X, in the gas", "what_changes": "the ligand X", "about": "These values are gathered from the members' own records, and the series may have further members that aren't given here. A pair of members is compared in the methods that have both. The methods disagree on it if two put it in opposite orders, each by more than any stated margin, and it's otherwise too close to tell if one is within that margin. Signs are counted likewise. A percentage is null where the mean size is within the margin. Agreement between methods doesn't show that they're right.", "quantities": [{"quantity": "the vertical ionisation energy, in eV", "methods_and_checks": ["Single points in PySCF, in a triple-zeta basis with diffuse functions (quadruple zeta for CCSD(T)), on ωB97X-D3(BJ) structures, with a shared spin–orbit shift and, unless the value is vertical, zero-point energy. A member may never have been made. The check that follows covers only the members that are marked as within it. On 24 measured vertical ionisation energies of transition metals' compounds (d⁰ and d¹⁰ halides and oxides, metallocenes and two carbonyls), ωB97M-V is off by a mean of 0.22 eV (2.3%), which passes the limit of 5% that was set beforehand, as do its trends."], "members": [{"member": "MoCp(CO)3 (X = Cp)", "note": "It's within the check. In ωB97M-V, MoCp(CO)3⁺ at the neutral's structure is a mixture of spins (⟨S²⟩ is 0.39, against 0.00 for a pure singlet), and no energy is corrected for that.", "ωB97M-V": 7.64, "PBE0-D3(BJ)": 7.77, "r²SCAN-D4": 7.8, "B2GP-PLYP-D3(BJ)": 7.82}, {"member": "MoH(CO)3 (X = H)", "ωB97M-V": 8.07, "PBE0-D3(BJ)": 8.27, "r²SCAN-D4": 8.32, "B2GP-PLYP-D3(BJ)": 8.25, "CCSD(T)": 8.1}, {"member": "MoMe(CO)3 (X = Me)", "ωB97M-V": 7.78, "PBE0-D3(BJ)": 7.93, "r²SCAN-D4": 7.93, "B2GP-PLYP-D3(BJ)": 7.88, "CCSD(T)": 7.81}, {"member": "MoCl(CO)3 (X = Cl)", "ωB97M-V": 8.68, "PBE0-D3(BJ)": 8.78, "r²SCAN-D4": 8.76, "B2GP-PLYP-D3(BJ)": 8.89, "CCSD(T)": 8.79}, {"member": "MoBr(CO)3 (X = Br)", "ωB97M-V": 8.65, "PBE0-D3(BJ)": 8.71, "r²SCAN-D4": 8.69, "B2GP-PLYP-D3(BJ)": 8.82, "CCSD(T)": 8.73}], "agreement": {"margin": 0.05, "all methods": {"on_each_member's_sign": {"agree": 5, "disagree": 0}, "on_each_pair's_order": {"agree": 9, "disagree": 0, "too_close_to_tell": 1}}, "PBE0-D3(BJ) against ωB97M-V": {"on_each_member's_sign": {"agree": 5, "disagree": 0}, "on_each_pair's_order": {"agree": 9, "disagree": 0, "too_close_to_tell": 1}, "mean_difference": 0.128, "mean_absolute_difference_as_percent_of_the_mean_size": 1.6, "mean_absolute_difference_in_changes_between_members_as_percent_of_their_mean_size": 11.2}, "r²SCAN-D4 against ωB97M-V": {"on_each_member's_sign": {"agree": 5, "disagree": 0}, "on_each_pair's_order": {"agree": 9, "disagree": 0, "too_close_to_tell": 1}, "mean_difference": 0.136, "mean_absolute_difference_as_percent_of_the_mean_size": 1.7, "mean_absolute_difference_in_changes_between_members_as_percent_of_their_mean_size": 16.9}, "B2GP-PLYP-D3(BJ) against ωB97M-V": {"on_each_member's_sign": {"agree": 5, "disagree": 0}, "on_each_pair's_order": {"agree": 9, "disagree": 0, "too_close_to_tell": 1}, "mean_difference": 0.168, "mean_absolute_difference_as_percent_of_the_mean_size": 2.1, "mean_absolute_difference_in_changes_between_members_as_percent_of_their_mean_size": 7.8}, "CCSD(T) against ωB97M-V": {"on_each_member's_sign": {"agree": 4, "disagree": 0}, "on_each_pair's_order": {"agree": 5, "disagree": 0, "too_close_to_tell": 1}, "mean_difference": 0.0625, "mean_absolute_difference_as_percent_of_the_mean_size": 0.8, "mean_absolute_difference_in_changes_between_members_as_percent_of_their_mean_size": 8.8}}}, {"quantity": "the adiabatic ionisation energy, in eV", "methods_and_checks": ["Single points in PySCF, in a triple-zeta basis with diffuse functions (quadruple zeta for CCSD(T)), on ωB97X-D3(BJ) structures, with a shared spin–orbit shift and, unless the value is vertical, zero-point energy. A member may never have been made. Each ion has the lowest form that any start reached. Other isomers weren't searched for, and may lie lower. The check that follows covers only the members that are marked as within it. On 23 measured adiabatic ionisation energies of transition metals' compounds (small oxides, carbonyls, Cp compounds and three monofluorides), ωB97M-V is off by a mean of 0.22 eV (2.9%), which passes the limit of 5% that was set beforehand, as do its trends."], "members": [{"member": "MoCp(CO)3 (X = Cp)", "note": "It's within the check.", "ωB97M-V": 7.14, "PBE0-D3(BJ)": 7.36, "r²SCAN-D4": 7.47, "B2GP-PLYP-D3(BJ)": 7.34}, {"member": "MoH(CO)3 (X = H)", "ωB97M-V": 7.09, "PBE0-D3(BJ)": 7.23, "r²SCAN-D4": 7.38, "B2GP-PLYP-D3(BJ)": 7.24, "CCSD(T)": 7.15}, {"member": "MoMe(CO)3 (X = Me)", "ωB97M-V": 7.13, "PBE0-D3(BJ)": 7.36, "r²SCAN-D4": 7.51, "B2GP-PLYP-D3(BJ)": 7.3, "CCSD(T)": 7.21}, {"member": "MoCl(CO)3 (X = Cl)", "ωB97M-V": 8.14, "PBE0-D3(BJ)": 8.42, "r²SCAN-D4": 8.52, "B2GP-PLYP-D3(BJ)": 8.51, "CCSD(T)": 8.37}, {"member": "MoBr(CO)3 (X = Br)", "ωB97M-V": 8.11, "PBE0-D3(BJ)": 8.37, "r²SCAN-D4": 8.46, "B2GP-PLYP-D3(BJ)": 8.45, "CCSD(T)": 8.31}], "agreement": {"margin": 0.05, "all methods": {"on_each_member's_sign": {"agree": 5, "disagree": 0}, "on_each_pair's_order": {"agree": 6, "disagree": 0, "too_close_to_tell": 4}}, "PBE0-D3(BJ) against ωB97M-V": {"on_each_member's_sign": {"agree": 5, "disagree": 0}, "on_each_pair's_order": {"agree": 6, "disagree": 0, "too_close_to_tell": 4}, "mean_difference": 0.226, "mean_absolute_difference_as_percent_of_the_mean_size": 3.0, "mean_absolute_difference_in_changes_between_members_as_percent_of_their_mean_size": 10.4}, "r²SCAN-D4 against ωB97M-V": {"on_each_member's_sign": {"agree": 5, "disagree": 0}, "on_each_pair's_order": {"agree": 6, "disagree": 0, "too_close_to_tell": 4}, "mean_difference": 0.346, "mean_absolute_difference_as_percent_of_the_mean_size": 4.6, "mean_absolute_difference_in_changes_between_members_as_percent_of_their_mean_size": 7.5}, "B2GP-PLYP-D3(BJ) against ωB97M-V": {"on_each_member's_sign": {"agree": 5, "disagree": 0}, "on_each_pair's_order": {"agree": 6, "disagree": 0, "too_close_to_tell": 4}, "mean_difference": 0.246, "mean_absolute_difference_as_percent_of_the_mean_size": 3.3, "mean_absolute_difference_in_changes_between_members_as_percent_of_their_mean_size": 19.8}, "CCSD(T) against ωB97M-V": {"on_each_member's_sign": {"agree": 4, "disagree": 0}, "on_each_pair's_order": {"agree": 4, "disagree": 0, "too_close_to_tell": 2}, "mean_difference": 0.143, "mean_absolute_difference_as_percent_of_the_mean_size": 1.9, "mean_absolute_difference_in_changes_between_members_as_percent_of_their_mean_size": 15.3}}}, {"quantity": "the adiabatic electron affinity, in eV", "methods_and_checks": ["Single points in PySCF, in a triple-zeta basis with diffuse functions (quadruple zeta for CCSD(T)), on ωB97X-D3(BJ) structures, with a shared spin–orbit shift and, unless the value is vertical, zero-point energy. A member may never have been made. Each ion has the lowest form that any start reached. Other isomers weren't searched for, and may lie lower. The check that follows covers only the members that are marked as within it. On 36 measured adiabatic electron affinities of transition metals' compounds (mostly oxides and carbonyls, with only two halides), ωB97M-V is off by a mean of 0.20 eV (9.8%), which passes the limit of 12% that was set beforehand, as do its trends."], "members": [{"member": "MoCp(CO)3 (X = Cp)", "note": "It's within the check. ωB97M-V's adiabatic electron affinity is 0.31 eV (12%) below the measured value that our check had for this molecule. Either may be at fault.", "ωB97M-V": 2.32, "PBE0-D3(BJ)": 2.5, "r²SCAN-D4": 2.6, "B2GP-PLYP-D3(BJ)": 2.71}, {"member": "MoH(CO)3 (X = H)", "note": "ωB97M-V is 0.38 eV from CCSD(T) for this value, so the main value is unsure.", "ωB97M-V": 2.77, "PBE0-D3(BJ)": 2.95, "r²SCAN-D4": 3.01, "B2GP-PLYP-D3(BJ)": 3.22, "CCSD(T)": 3.15}, {"member": "MoMe(CO)3 (X = Me)", "note": "ωB97M-V is 0.37 eV from CCSD(T) for this value, so the main value is unsure.", "ωB97M-V": 2.65, "PBE0-D3(BJ)": 2.78, "r²SCAN-D4": 2.75, "B2GP-PLYP-D3(BJ)": 3.06, "CCSD(T)": 3.02}, {"member": "MoCl(CO)3 (X = Cl)", "ωB97M-V": 3.22, "PBE0-D3(BJ)": 3.45, "r²SCAN-D4": 3.51, "B2GP-PLYP-D3(BJ)": 3.69, "CCSD(T)": 3.57}, {"member": "MoBr(CO)3 (X = Br)", "ωB97M-V": 3.26, "PBE0-D3(BJ)": 3.47, "r²SCAN-D4": 3.54, "B2GP-PLYP-D3(BJ)": 3.72, "CCSD(T)": 3.6}], "agreement": {"margin": 0.05, "all methods": {"on_each_member's_sign": {"agree": 5, "disagree": 0}, "on_each_pair's_order": {"agree": 9, "disagree": 0, "too_close_to_tell": 1}}, "PBE0-D3(BJ) against ωB97M-V": {"on_each_member's_sign": {"agree": 5, "disagree": 0}, "on_each_pair's_order": {"agree": 9, "disagree": 0, "too_close_to_tell": 1}, "mean_difference": 0.186, "mean_absolute_difference_as_percent_of_the_mean_size": 6.5, "mean_absolute_difference_in_changes_between_members_as_percent_of_their_mean_size": 9.4}, "r²SCAN-D4 against ωB97M-V": {"on_each_member's_sign": {"agree": 5, "disagree": 0}, "on_each_pair's_order": {"agree": 9, "disagree": 0, "too_close_to_tell": 1}, "mean_difference": 0.238, "mean_absolute_difference_as_percent_of_the_mean_size": 8.4, "mean_absolute_difference_in_changes_between_members_as_percent_of_their_mean_size": 17.1}, "B2GP-PLYP-D3(BJ) against ωB97M-V": {"on_each_member's_sign": {"agree": 5, "disagree": 0}, "on_each_pair's_order": {"agree": 9, "disagree": 0, "too_close_to_tell": 1}, "mean_difference": 0.436, "mean_absolute_difference_as_percent_of_the_mean_size": 15.3, "mean_absolute_difference_in_changes_between_members_as_percent_of_their_mean_size": 8.6}, "CCSD(T) against ωB97M-V": {"on_each_member's_sign": {"agree": 4, "disagree": 0}, "on_each_pair's_order": {"agree": 5, "disagree": 0, "too_close_to_tell": 1}, "mean_difference": 0.36, "mean_absolute_difference_as_percent_of_the_mean_size": 12.1, "mean_absolute_difference_in_changes_between_members_as_percent_of_their_mean_size": 6.1}}}, {"quantity": "the peak of the total cross section for ionisation by electrons, in Å²", "methods_and_checks": ["The binary-encounter-Bethe (BEB) model, on PySCF's Hartree–Fock orbitals with its threshold moved to DFT's ionisation energy, or on G₀W₀'s levels from ωB97X-D3(BJ). Both have core potentials beyond Ne. On 1 measured peak cross section of a transition metal's compound, BEB on Hartree–Fock's levels is off by 0.30 Å² (2.0%), but that is too few to judge."], "members": [{"member": "MoCp(CO)3 (X = Cp)", "BEB on Hartree–Fock's levels": 22.8, "BEB on G₀W₀'s levels": 26.8}, {"member": "MoH(CO)3 (X = H)", "BEB on Hartree–Fock's levels": 13.2, "BEB on G₀W₀'s levels": 15.5}, {"member": "MoMe(CO)3 (X = Me)", "BEB on Hartree–Fock's levels": 15.6, "BEB on G₀W₀'s levels": 18.5}, {"member": "MoCl(CO)3 (X = Cl)", "BEB on Hartree–Fock's levels": 15.0, "BEB on G₀W₀'s levels": 17.7}, {"member": "MoBr(CO)3 (X = Br)", "BEB on Hartree–Fock's levels": 15.7, "BEB on G₀W₀'s levels": 18.5}], "agreement": {"BEB on G₀W₀'s levels against BEB on Hartree–Fock's levels": {"on_each_member's_sign": {"agree": 5, "disagree": 0}, "on_each_pair's_order": {"agree": 9, "disagree": 0, "too_close_to_tell": 1}, "mean_difference": 2.94, "mean_absolute_difference_as_percent_of_the_mean_size": 17.9, "mean_absolute_difference_in_changes_between_members_as_percent_of_their_mean_size": 18.1}}}, {"quantity": "the mean static electronic polarisability, in Å³", "methods_and_checks": ["ωB97M-V without its VV10 term, in PySCF, with all electrons in x2c-TZVPPall and diffuse functions. The polarisability is the electronic part alone, from the dipole in small static fields. The check that follows covers only the members that are marked as within it. On 16 measured polarisabilities (of hydrides, halides, three metallocenes and OsO4), ωB97M-V is off by a mean of 0.31 Å³ (3.6%), which passes the limit of 6% that was set beforehand, as do its trends."], "members": [{"member": "MoCp(CO)3 (X = Cp)", "ωB97M-V": 20.6}, {"member": "MoH(CO)3 (X = H)", "ωB97M-V": 14.0}, {"member": "MoMe(CO)3 (X = Me)", "ωB97M-V": 16.8}, {"member": "MoCl(CO)3 (X = Cl)", "ωB97M-V": 15.5}, {"member": "MoBr(CO)3 (X = Br)", "ωB97M-V": 16.8}]}]}